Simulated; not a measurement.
{"formula": "CaHfF6", "space_group": "Fm-3m", "property": "relaxed structure and formation energy", "method": {"name": "r²SCAN", "program": "dft", "known_error": "On oxides and halides in our tests, it missed measured formation enthalpies by 0.07 eV per atom and volumes by 1% on average. Its competing phases and elements may have used any of our builds. Put on one zero, their energies agreed within 0.13 meV per atom in nine of ten, but about one magnetic run in fifty ended in another state."}, "notes": ["A learned potential took the relaxation's first steps, and DFT finished it. No distortion of lower symmetry was looked for, except any that an order of spins or orbitals brings, so the crystal may be unstable against one.", "The values with spin–orbit coupling rest on a further run, with no atom moved. All the others leave it out.", "The hull is built from a list of measured and predicted phases of these elements, in the same method. Most of those were relaxed by a learned potential and then loosely by DFT, which in a few left the potential's cell as it was.", "In our tests the cohesive energies of 22 transition metals missed by 0.4 eV per atom on average, and a compound carries its elements' errors in proportion.", "The formation energy is relative to fcc Ca, hcp Hf and F₂ molecules.", "The gap of a halide in r²SCAN is typically 25 to 35% too narrow, by our tests."], "values": {"formation_energy_eV_per_atom": -4.138, "energy_above_hull_meV_per_atom": 26, "cohesive_energy_eV_per_atom": 5.85, "band_gap_eV": 8.25, "gap_is_direct": true, "least_direct_gap_eV": 8.25, "density_g_per_cm3": 3.59, "volume_Å3_per_atom": 19.23, "magnetic_order": "none", "formation_energy_with_spin_orbit_eV_per_atom": -4.136, "band_gap_with_spin_orbit_eV": 8.24, "least_direct_gap_with_spin_orbit_eV": 8.24, "dimensions_of_bonding": 3, "is_polar": false, "nearest_neighbours_Å": {"Hf–F": 2.0, "Ca–F": 2.25}, "neighbours": {"Ca": "6 F at 2.25 Å [CaF₆ octahedron]", "Hf": "6 F at 2.00 Å [HfF₆ octahedron]", "F": "1 Hf at 2.00 Å and 1 Ca at 2.25 Å"}, "lowest_mixture_of_other_formulas": [{"formula": "Ca5Hf3F22", "space_group": "P2_12_12", "share_of_atoms": 0.75, "formation_energy_eV_per_atom": -4.193, "structure_is_by_analogy": true}, {"formula": "HfF4", "space_group": "P4_2/m", "share_of_atoms": 0.25, "formation_energy_eV_per_atom": -4.076, "structure_is_by_analogy": true}], "energy_above_that_mixture_meV_per_atom": 26}, "structure": {"cell": {"a": 8.506}, "sites": [["Ca", "4a", 0, 0, 0], ["Hf", "4b", 0.5, 0.5, 0.5], ["F", "24e", 0.2646, 0, 0]], "relaxed_in": "r²SCAN", "before_relaxation": {"source": "a calculated one, made by putting other elements into a structure from the Materials Project or the Crystallography Open Database and relaxing it with the learned potential PET-OMat", "space_group": "Fm-3m", "cell": {"a": 8.566}, "sites": [["Ca", "4a", 0, 0, 0], ["Hf", "4b", 0.5, 0.5, 0.5], ["F", "24e", 0.2656, 0, 0]]}}, "notes_on_the_results": {"notes": ["Through its 6 F, Ca shares corners with 6 Hf. Through its 6 F, Hf shares corners with 6 Ca.", "Another structure of this formula, one from our own calculations in space group P4_2/m, lies 20 meV per atom below the crystal. That structure has a formation energy of −4.158 eV per atom and 12.6 Å³ per atom, and is listed with 16 atoms in its primitive cell. On its own mesh of k-points, that structure's gap is 8.1 eV in r²SCAN.", "The HfF₄ in the mixture lies 6 meV per atom below a measured form, which is in space group C2/c (COD 1539700).", "The relaxed crystal is itself among the listed phases, one built by analogy.", "No moments survive from a start with parallel spins.", "The band gap is direct, at Γ."]}, "run_times": {"relaxation_and_ground_state": ["The learned potential PET-MAD, first guess at the structure, which DFT may not use (8 atoms): 10 s on 4 vCPUs (AMD EPYC).", "r²SCAN single point, 3 runs (8 atoms): from 6 s (4×4×4 k-mesh, spin-polarised) to 7 s (6×6×6 k-mesh) on 4 vCPUs (AMD EPYC), summing to 19 s.", "r²SCAN relaxation (8 atoms, 4×4×4 k-mesh, 5 steps): 9 s on 4 vCPUs (AMD EPYC).", "r²SCAN single point with band energies, 2 runs (8 atoms, 4×4×4 k-mesh): 6 s (bands at 2 k-points) and 10 s (bands at 32 k-points) on 4 vCPUs (AMD EPYC).", "r²SCAN+SOC single point with band energies (8 atoms, 4×4×4 k-mesh, bands at 6 k-points): 11 s on 4 vCPUs (AMD EPYC).", "Together these used 4.3 vCPU-minutes."]}}